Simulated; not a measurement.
{"material": "amorphous La₀.₇Be₀.₃O₁.₃₅ on SiGe", "family": "amorphous insulators on silicon, germanium and other cubic channels", "design": {"channel": "SiGe", "host": "La", "guest": "Be", "share": 0.3, "nitrogen": 0}, "what": "one periodic stack of amorphous La₀.₇Be₀.₃O₁.₃₅ and SiGe(001), with two interfaces", "formula": "Be15La34Ge44O82Si44", "method": "A stack is periodic, with two abrupt interfaces on SiGe(001), and has no native oxide, interlayer, hydrogen or fixed charge. The insulator has just enough extra anions to take the electrons of the faces' cut bonds. The channel is an unstrained, ordered cell of eight atoms, and not a random alloy. The insulator was melted and quenched between the faces by the learned potential PET-MAD, with every mass set to 25 u, under restraints that keep the channel whole, its back bonds free of anions, the anions apart and the film unpolarised. Then r²SCAN relaxed it for up to about eight steps at one k-point, with the channel's inner planes held, and lined up the two sides by the potentials at their atoms. The insulator's edges are medians over 6 cells of the glass alone, which PET-MAD quenched and r²SCAN relaxed. They are from PBE0 with 1/ε∞ of exact exchange, in one snapshot of PET-MAD's zero-point and 300 K vibrations. The channel's edges are HSE06's at r²SCAN's lattice, with the valence edge raised as spin–orbit coupling raises r²SCAN's. The code is our DFT code, but for the channel's lattice and spin–orbit shift and the glass's ε∞, which are VASP's.", "check_against_measurements": {"summary": "This method failed its check, against internal photoemission from one group on 12 channels and photoemission from seven groups on silicon. Between channels, a change in the insulator's conduction edge over the channel's valence edge was 0.68 eV off (root mean square), where 0.5 was allowed and predicting no change gives 0.70. A change of insulator was 0.69 eV off for electrons, against 0.64, and 0.87 for holes, against 0.92. Without silica, both were about twice as far off as predicting no change. Against internal photoemission, the conduction edges of insulators other than silica lay 0.5 eV too low on silicon, on average, and 0.5 eV too high on germanium. Barriers for holes were 0.7 eV too high on average, and Al₂O₃'s and HfO₂'s on silicon 0.9 to 2.3 eV too high. Nine of the alloy channels weren't compared, SiGe among them. The channel's gap, which the barrier for electrons subtracts, is unchecked, as are the density, the permittivity and the bonds.", "properties": {}}, "caveats": ["The potential feels no long-range field, and it sets where the ions near the interface end up, and so the interface's dipole. Melting eight pairs again in r²SCAN moved their mean barriers by up to 0.7 eV, and the standard errors leave that out.", "A stack has a gap if r²SCAN gives it over 0.3 eV at its one k-point. The others are averaged in, and the mean is unsound if they are the majority.", "By our own rule, a cell is partly crystallised if its cations' strongest Bragg peak is over half a perfect crystal's. Glassy ones have 0.15 to 0.4 of it, and some lie between.", "The hybrid's gaps of these glasses can miss those of real films by about 2 eV either way. Silica's is 9.9 eV against a measured 8.9 (Afanas'ev and Stesmans, 2000)."], "this_stack": {"electron_barrier_ev": 2.472, "hole_barrier_ev": 2.323, "r2scan_gap_at_one_k_point_ev": 1.171}, "mean_of_all_stacks": {"electron_barrier_ev": 2.443, "hole_barrier_ev": 2.351, "percent_with_a_gap": 100.0}, "partly_crystallised": false, "strongest_bragg_peak_of_the_cations": 0.164, "mean_atom_of_the_channel_faces": {"bonds_to_insulator_anions": 2.0, "bonds_to_insulator_cations": 0.0, "bonds_along_the_face": 0.0, "share_with_under_four_bonds": 0.0}, "largest_force_left_ev_angstrom": 0.112, "quench_ps": 14.7, "structure_from_learned_potential": {"lattice_angstrom": [[11.106, 0.0, 0.0], [0.0, 11.106, 0.0], [0.0, 0.0, 31.654]], "sites_fractional": [["Si", 0.993, 0.9669, 0.4457], ["Ge", 0.252, 0.2671, 0.4357], ["Si", 0.0293, 0.5204, 0.4366], ["Ge", 0.2441, 0.7353, 0.4363], ["Si", 0.5327, 0.0172, 0.4407], ["Ge", 0.7484, 0.2335, 0.4394], ["Si", 0.4785, 0.4721, 0.4343], ["Ge", 0.7675, 0.7695, 0.4346], ["Si", 0.1198, 0.3796, 0.3912], ["Ge", 0.3826, 0.1208, 0.3979], ["Si", 0.122, 0.874, 0.3956], ["Ge", 0.3848, 0.6216, 0.3921], ["Si", 0.624, 0.3676, 0.3952], ["Ge", 0.8925, 0.1152, 0.3988], ["Si", 0.626, 0.883, 0.3929], ["Ge", 0.8827, 0.6215, 0.3947], ["Si", 0.0013, 0.2466, 0.3515], ["Ge", 0.2483, 0.0011, 0.3527], ["Si", 0.0035, 0.75, 0.3507], ["Ge", 0.2485, 0.5029, 0.3491], ["Si", 0.5019, 0.2465, 0.3513], ["Ge", 0.7545, 0.0062, 0.351], ["Si", 0.5063, 0.7527, 0.3507], ["Ge", 0.7463, 0.4991, 0.3522], ["Si", 0.1223, 0.125, 0.307], ["Ge", 0.3778, 0.375, 0.307], ["Si", 0.1223, 0.625, 0.307], ["Ge", 0.3778, 0.875, 0.307], ["Si", 0.6223, 0.125, 0.307], ["Ge", 0.8778, 0.375, 0.307], ["Si", 0.6223, 0.625, 0.307], ["Ge", 0.8778, 0.875, 0.307], ["Si", 0.0027, 0.0, 0.2631], ["Ge", 0.2472, 0.25, 0.2631], ["Si", 0.0027, 0.5, 0.2631], ["Ge", 0.2472, 0.75, 0.2631], ["Si", 0.5027, 0.0, 0.2631], ["Ge", 0.7472, 0.25, 0.2631], ["Si", 0.5027, 0.5, 0.2631], ["Ge", 0.7472, 0.75, 0.2631], ["Si", 0.1223, 0.375, 0.2193], ["Ge", 0.3778, 0.125, 0.2193], ["Si", 0.1223, 0.875, 0.2193], ["Ge", 0.3778, 0.625, 0.2193], ["Si", 0.6223, 0.375, 0.2193], ["Ge", 0.8778, 0.125, 0.2193], ["Si", 0.6223, 0.875, 0.2193], ["Ge", 0.8778, 0.625, 0.2193], ["Si", 0.0027, 0.25, 0.1754], ["Ge", 0.2472, 0.0, 0.1754], ["Si", 0.0027, 0.75, 0.1754], ["Ge", 0.2472, 0.5, 0.1754], ["Si", 0.5027, 0.25, 0.1754], ["Ge", 0.7472, 0.0, 0.1754], ["Si", 0.5027, 0.75, 0.1754], ["Ge", 0.7472, 0.5, 0.1754], ["Si", 0.1223, 0.125, 0.1316], ["Ge", 0.3778, 0.375, 0.1316], ["Si", 0.1223, 0.625, 0.1316], ["Ge", 0.3778, 0.875, 0.1316], ["Si", 0.6223, 0.125, 0.1316], ["Ge", 0.8778, 0.375, 0.1316], ["Si", 0.6223, 0.625, 0.1316], ["Ge", 0.8778, 0.875, 0.1316], ["Si", 0.0047, 0.0016, 0.0878], ["Ge", 0.244, 0.2544, 0.0875], ["Si", 0.0061, 0.499, 0.0861], ["Ge", 0.2477, 0.7494, 0.0866], ["Si", 0.5023, 0.0039, 0.0861], ["Ge", 0.7467, 0.2505, 0.0846], ["Si", 0.5062, 0.4968, 0.0866], ["Ge", 0.7463, 0.7511, 0.0867], ["Si", 0.1281, 0.3799, 0.0396], ["Ge", 0.3811, 0.1399, 0.0443], ["Si", 0.1257, 0.8803, 0.0435], ["Ge", 0.3805, 0.6234, 0.0441], ["Si", 0.6198, 0.3724, 0.0383], ["Ge", 0.8947, 0.1361, 0.0427], ["Si", 0.6223, 0.8805, 0.0412], ["Ge", 0.8819, 0.6249, 0.0439], ["Si", 0.0288, 0.2417, 0.9944], ["Ge", 0.2383, 0.0287, 0.0011], ["Si", 0.9894, 0.7679, 0.0027], ["Ge", 0.2756, 0.4898, 0.9937], ["Si", 0.4758, 0.2714, 0.9935], ["Ge", 0.7816, 0.9923, 0.0011], ["Si", 0.5186, 0.7278, 0.0016], ["Ge", 0.7382, 0.52, 0.9971], ["O", 0.471, 0.9004, 0.8041], ["O", 0.5855, 0.6053, 0.8865], ["O", 0.3944, 0.2591, 0.7057], ["La", 0.2991, 0.8516, 0.6284], ["La", 0.828, 0.1478, 0.6446], ["Be", 0.856, 0.6417, 0.5648], ["La", 0.0549, 0.3549, 0.8239], ["O", 0.1323, 0.6202, 0.4504], ["O", 0.631, 0.0672, 0.6758], ["O", 0.8413, 0.9123, 0.8436], ["La", 0.2287, 0.141, 0.8979], ["Be", 0.724, 0.6423, 0.9093], ["O", 0.0522, 0.3789, 0.749], ["Be", 0.1515, 0.7006, 0.8375], ["O", 0.3714, 0.3772, 0.4496], ["O", 0.3025, 0.985, 0.9516], ["O", 0.2855, 0.6587, 0.8555], ["La", 0.5055, 0.7287, 0.5084], ["Be", 0.7639, 0.6293, 0.6384], ["O", 0.4614, 0.7895, 0.5767], ["O", 0.4279, 0.6263, 0.6368], ["O", 0.9396, 0.9515, 0.7563], ["O", 0.1981, 0.2391, 0.4877], ["O", 0.1715, 0.1659, 0.8202], ["O", 0.0019, 0.6536, 0.7271], ["La", 0.5946, 0.451, 0.6141], ["O", 0.4901, 0.8635, 0.6733], ["O", 0.2928, 0.0716, 0.6566], ["O", 0.4722, 0.8273, 0.8829], ["O", 0.3806, 0.3709, 0.9725], ["O", 0.8854, 0.8691, 0.4571], ["O", 0.4121, 0.253, 0.8599], ["La", 0.2988, 0.8999, 0.7568], ["O", 0.2124, 0.0994, 0.7304], ["Be", 0.929, 0.482, 0.6176], ["Be", 0.4471, 0.6577, 0.591], ["O", 0.9602, 0.303, 0.9551], ["O", 0.8069, 0.4977, 0.6418], ["La", 0.8888, 0.846, 0.9108], ["La", 0.6948, 0.1222, 0.5385], ["O", 0.6863, 0.7801, 0.9223], ["O", 0.1978, 0.9544, 0.5704], ["La", 0.9679, 0.8509, 0.6968], ["La", 0.1959, 0.5713, 0.7593], ["O", 0.9211, 0.172, 0.8172], ["Be", 0.4349, 0.9428, 0.8518], ["O", 0.4449, 0.0472, 0.7264], ["O", 0.7164, 0.7466, 0.4875], ["O", 0.5696, 0.184, 0.7949], ["La", 0.0518, 0.982, 0.8272], ["La", 0.6084, 0.2325, 0.7265], ["Be", 0.1674, 0.0388, 0.6838], ["O", 0.4732, 0.5609, 0.5581], ["O", 0.667, 0.2599, 0.8687], ["O", 0.7117, 0.699, 0.6745], ["O", 0.761, 0.0298, 0.9459], ["La", 0.4779, 0.6946, 0.8209], ["O", 0.0769, 0.7869, 0.8708], ["O", 0.0716, 0.5767, 0.8266], ["O", 0.8553, 0.9364, 0.6311], ["La", 0.3641, 0.3774, 0.5317], ["La", 0.4527, 0.1595, 0.6161], ["O", 0.4751, 0.9478, 0.4803], ["O", 0.7799, 0.5314, 0.9429], ["La", 0.259, 0.7938, 0.9127], ["O", 0.5238, 0.1808, 0.9584], ["O", 0.177, 0.4432, 0.5516], ["O", 0.1586, 0.3537, 0.8903], ["La", 0.3324, 0.4495, 0.8815], ["O", 0.1479, 0.7821, 0.793], ["Be", 0.6955, 0.6143, 0.7783], ["O", 0.4648, 0.7635, 0.9557], ["La", 0.2309, 0.4942, 0.632], ["La", 0.1121, 0.6391, 0.5347], ["Be", 0.413, 0.3925, 0.6966], ["O", 0.5467, 0.0439, 0.8647], ["O", 0.5783, 0.0217, 0.5847], ["O", 0.8078, 0.265, 0.4898], ["O", 0.7924, 0.9405, 0.5356], ["O", 0.894, 0.3865, 0.8722], ["O", 0.3981, 0.1741, 0.5435], ["La", 0.3449, 0.2327, 0.7893], ["La", 0.5504, 0.983, 0.935], ["O", 0.6565, 0.2608, 0.6003], ["La", 0.5113, 0.6438, 0.7041], ["O", 0.0278, 0.0502, 0.8949], ["O", 0.8221, 0.2525, 0.7086], ["O", 0.7436, 0.6704, 0.5917], ["O", 0.8382, 0.6418, 0.8768], ["Be", 0.5486, 0.1912, 0.8513], ["O", 0.0584, 0.0053, 0.4888], ["O", 0.6954, 0.7526, 0.7856], ["O", 0.5231, 0.5357, 0.4763], ["O", 0.0248, 0.0738, 0.6756], ["O", 0.5501, 0.4236, 0.6873], ["O", 0.235, 0.5538, 0.9442], ["O", 0.9307, 0.521, 0.5699], ["O", 0.618, 0.6253, 0.9945], ["O", 0.8884, 0.8711, 0.9893], ["La", 0.9008, 0.4764, 0.7128], ["O", 0.9849, 0.4716, 0.4813], ["O", 0.5783, 0.5433, 0.7821], ["O", 0.9067, 0.1592, 0.5716], ["O", 0.1845, 0.6823, 0.5999], ["O", 0.1348, 0.1456, 0.9783], ["O", 0.9206, 0.7432, 0.5381], ["O", 0.6313, 0.1189, 0.4572], ["Be", 0.5243, 0.9857, 0.6934], ["La", 0.9942, 0.324, 0.5307], ["La", 0.6524, 0.8605, 0.6203], ["La", 0.9152, 0.7117, 0.8074], ["Be", 0.3368, 0.1252, 0.7032], ["La", 0.9995, 0.1649, 0.7433], ["O", 0.3194, 0.4927, 0.7012], ["Be", 0.8203, 0.8207, 0.513], ["La", 0.675, 0.9689, 0.8065], ["O", 0.2846, 0.7668, 0.4896], ["O", 0.1744, 0.8849, 0.6888], ["La", 0.9929, 0.5092, 0.9197], ["O", 0.293, 0.9677, 0.8607], ["O", 0.0315, 0.4377, 0.6446], ["O", 0.3699, 0.7048, 0.7529], ["O", 0.8118, 0.537, 0.7825], ["Be", 0.5532, 0.7352, 0.9111], ["La", 0.8548, 0.1858, 0.8924], ["O", 0.3959, 0.3626, 0.6067], ["La", 0.9793, 0.958, 0.5702], ["La", 0.7071, 0.4501, 0.8482], ["O", 0.2784, 0.4216, 0.8068], ["O", 0.0325, 0.7169, 0.9572], ["La", 0.2804, 0.0269, 0.5122]]}, "structure_after_r2scan": {"lattice_angstrom": [[11.106, 0.0, 0.0], [0.0, 11.106, 0.0], [0.0, 0.0, 31.654]], "sites_fractional": [["Si", 0.9872, 0.9657, 0.4455], ["Ge", 0.2525, 0.2661, 0.4355], ["Si", 0.0236, 0.5175, 0.4367], ["Ge", 0.2374, 0.7313, 0.4372], ["Si", 0.5265, 0.0129, 0.4401], ["Ge", 0.7395, 0.2309, 0.4403], ["Si", 0.4765, 0.4714, 0.435], ["Ge", 0.7639, 0.7688, 0.4349], ["Si", 0.118, 0.3769, 0.3919], ["Ge", 0.3791, 0.1196, 0.3976], ["Si", 0.1189, 0.8715, 0.3962], ["Ge", 0.3817, 0.6217, 0.3932], ["Si", 0.6211, 0.3665, 0.3957], ["Ge", 0.8871, 0.1166, 0.3999], ["Si", 0.6235, 0.8802, 0.3929], ["Ge", 0.8785, 0.6211, 0.3953], ["Si", 0.9992, 0.2453, 0.3515], ["Ge", 0.2459, 0.9983, 0.3526], ["Si", 0.0009, 0.748, 0.3508], ["Ge", 0.2468, 0.5012, 0.3495], ["Si", 0.5003, 0.2455, 0.3512], ["Ge", 0.7529, 0.0045, 0.351], ["Si", 0.5035, 0.7506, 0.3506], ["Ge", 0.7446, 0.497, 0.3521], ["Si", 0.1223, 0.125, 0.307], ["Ge", 0.3778, 0.375, 0.307], ["Si", 0.1223, 0.625, 0.307], ["Ge", 0.3778, 0.875, 0.307], ["Si", 0.6223, 0.125, 0.307], ["Ge", 0.8778, 0.375, 0.307], ["Si", 0.6223, 0.625, 0.307], ["Ge", 0.8778, 0.875, 0.307], ["Si", 0.0027, 0.0, 0.2631], ["Ge", 0.2472, 0.25, 0.2631], ["Si", 0.0027, 0.5, 0.2631], ["Ge", 0.2472, 0.75, 0.2631], ["Si", 0.5027, 0.0, 0.2631], ["Ge", 0.7472, 0.25, 0.2631], ["Si", 0.5027, 0.5, 0.2631], ["Ge", 0.7472, 0.75, 0.2631], ["Si", 0.1223, 0.375, 0.2193], ["Ge", 0.3778, 0.125, 0.2193], ["Si", 0.1223, 0.875, 0.2193], ["Ge", 0.3778, 0.625, 0.2193], ["Si", 0.6223, 0.375, 0.2193], ["Ge", 0.8778, 0.125, 0.2193], ["Si", 0.6223, 0.875, 0.2193], ["Ge", 0.8778, 0.625, 0.2193], ["Si", 0.0027, 0.25, 0.1754], ["Ge", 0.2472, 0.0, 0.1754], ["Si", 0.0027, 0.75, 0.1754], ["Ge", 0.2472, 0.5, 0.1754], ["Si", 0.5027, 0.25, 0.1754], ["Ge", 0.7472, 0.0, 0.1754], ["Si", 0.5027, 0.75, 0.1754], ["Ge", 0.7472, 0.5, 0.1754], ["Si", 0.1223, 0.125, 0.1316], ["Ge", 0.3778, 0.375, 0.1316], ["Si", 0.1223, 0.625, 0.1316], ["Ge", 0.3778, 0.875, 0.1316], ["Si", 0.6223, 0.125, 0.1316], ["Ge", 0.8778, 0.375, 0.1316], ["Si", 0.6223, 0.625, 0.1316], ["Ge", 0.8778, 0.875, 0.1316], ["Si", 0.0019, 0.0024, 0.0885], ["Ge", 0.2421, 0.2554, 0.0889], ["Si", 0.0039, 0.5, 0.0872], ["Ge", 0.2458, 0.7504, 0.0879], ["Si", 0.5008, 0.0036, 0.0873], ["Ge", 0.7458, 0.2506, 0.0858], ["Si", 0.5042, 0.4979, 0.0873], ["Ge", 0.7452, 0.7517, 0.0873], ["Si", 0.1243, 0.3793, 0.0417], ["Ge", 0.3778, 0.138, 0.047], ["Si", 0.123, 0.8792, 0.0451], ["Ge", 0.3752, 0.6236, 0.0458], ["Si", 0.6186, 0.3714, 0.0402], ["Ge", 0.8889, 0.1345, 0.0435], ["Si", 0.6189, 0.8795, 0.0424], ["Ge", 0.8801, 0.6249, 0.0451], ["Si", 0.0242, 0.2414, 0.9972], ["Ge", 0.2349, 0.0282, 0.0046], ["Si", 0.9865, 0.7683, 0.0043], ["Ge", 0.2712, 0.4866, 0.9969], ["Si", 0.4734, 0.268, 0.9974], ["Ge", 0.7763, 0.9889, 0.003], ["Si", 0.514, 0.7268, 0.0037], ["Ge", 0.7337, 0.5199, 1.0], ["O", 0.4513, 0.8958, 0.8062], ["O", 0.5741, 0.5991, 0.8898], ["O", 0.3783, 0.253, 0.7075], ["La", 0.2864, 0.8482, 0.627], ["La", 0.8091, 0.1386, 0.6447], ["Be", 0.8416, 0.6359, 0.5654], ["La", 0.0454, 0.3479, 0.8254], ["O", 0.1277, 0.6147, 0.4517], ["O", 0.6259, 0.0509, 0.6804], ["O", 0.8243, 0.9163, 0.8466], ["La", 0.2188, 0.1386, 0.9009], ["Be", 0.7134, 0.638, 0.9114], ["O", 0.0363, 0.3726, 0.7506], ["Be", 0.1391, 0.696, 0.8395], ["O", 0.3684, 0.3779, 0.4503], ["O", 0.2978, 0.9834, 0.9557], ["O", 0.2716, 0.6535, 0.859], ["La", 0.4969, 0.7227, 0.5087], ["Be", 0.7511, 0.6203, 0.6393], ["O", 0.4515, 0.7836, 0.577], ["O", 0.4234, 0.619, 0.6368], ["O", 0.925, 0.9407, 0.7581], ["O", 0.1993, 0.2329, 0.4872], ["O", 0.1662, 0.1593, 0.8255], ["O", 0.9858, 0.6501, 0.7307], ["La", 0.5806, 0.4457, 0.6142], ["O", 0.4726, 0.8561, 0.6763], ["O", 0.278, 0.067, 0.6588], ["O", 0.4637, 0.8214, 0.8848], ["O", 0.3767, 0.3676, 0.9782], ["O", 0.8806, 0.8676, 0.4577], ["O", 0.4047, 0.2522, 0.8627], ["La", 0.2894, 0.8893, 0.7546], ["O", 0.1979, 0.0886, 0.7326], ["Be", 0.9161, 0.4779, 0.6188], ["Be", 0.4341, 0.6517, 0.5908], ["O", 0.9552, 0.3008, 0.958], ["O", 0.7929, 0.4884, 0.6427], ["La", 0.8787, 0.8413, 0.9119], ["La", 0.6712, 0.1147, 0.5388], ["O", 0.6762, 0.7739, 0.9256], ["O", 0.189, 0.9584, 0.5704], ["La", 0.9517, 0.8459, 0.6968], ["La", 0.1825, 0.565, 0.7603], ["O", 0.9171, 0.1659, 0.8191], ["Be", 0.4211, 0.937, 0.854], ["O", 0.4334, 0.0437, 0.7282], ["O", 0.7088, 0.7435, 0.4871], ["O", 0.5577, 0.1834, 0.7971], ["La", 0.0448, 0.978, 0.8292], ["La", 0.5944, 0.2235, 0.727], ["Be", 0.1529, 0.0298, 0.6848], ["O", 0.4544, 0.5543, 0.5576], ["O", 0.659, 0.2512, 0.871], ["O", 0.7022, 0.6898, 0.6763], ["O", 0.7524, 0.025, 0.9486], ["La", 0.4634, 0.689, 0.8228], ["O", 0.0627, 0.7817, 0.8724], ["O", 0.0588, 0.5724, 0.8289], ["O", 0.8438, 0.929, 0.6306], ["La", 0.3517, 0.3704, 0.5317], ["La", 0.4346, 0.1545, 0.6168], ["O", 0.4704, 0.9451, 0.4806], ["O", 0.7725, 0.5293, 0.9459], ["La", 0.2478, 0.7909, 0.9152], ["O", 0.5196, 0.1764, 0.9626], ["O", 0.1632, 0.437, 0.5524], ["O", 0.1477, 0.3529, 0.893], ["La", 0.322, 0.4469, 0.8826], ["O", 0.1424, 0.7771, 0.7952], ["Be", 0.6798, 0.6062, 0.7814], ["O", 0.4562, 0.7611, 0.9585], ["La", 0.219, 0.489, 0.6317], ["La", 0.0987, 0.6327, 0.5351], ["Be", 0.3983, 0.3853, 0.6972], ["O", 0.5321, 0.0393, 0.8659], ["O", 0.5701, 0.0169, 0.5898], ["O", 0.7908, 0.2622, 0.4918], ["O", 0.7774, 0.9378, 0.5353], ["O", 0.8836, 0.3801, 0.8741], ["O", 0.4004, 0.1685, 0.5425], ["La", 0.3354, 0.2248, 0.7919], ["La", 0.5407, 0.9798, 0.9354], ["O", 0.6394, 0.254, 0.6027], ["La", 0.4989, 0.634, 0.7051], ["O", 0.0195, 0.0434, 0.898], ["O", 0.8076, 0.246, 0.7097], ["O", 0.7285, 0.6606, 0.5927], ["O", 0.8266, 0.6374, 0.8791], ["Be", 0.5394, 0.1878, 0.8524], ["O", 0.0507, 0.0044, 0.4892], ["O", 0.677, 0.7447, 0.7887], ["O", 0.5236, 0.5317, 0.4773], ["O", 0.0109, 0.0664, 0.6773], ["O", 0.5359, 0.415, 0.6885], ["O", 0.2314, 0.5492, 0.9478], ["O", 0.9181, 0.5166, 0.571], ["O", 0.6104, 0.6215, 0.9985], ["O", 0.8831, 0.8685, 0.9919], ["La", 0.8861, 0.4711, 0.7138], ["O", 0.9753, 0.4689, 0.4812], ["O", 0.5652, 0.5332, 0.7873], ["O", 0.8942, 0.1568, 0.5727], ["O", 0.1764, 0.6786, 0.5994], ["O", 0.1307, 0.1447, 0.9827], ["O", 0.9071, 0.7398, 0.5398], ["O", 0.6247, 0.1144, 0.4569], ["Be", 0.5121, 0.9774, 0.6957], ["La", 0.9769, 0.3206, 0.5315], ["La", 0.6396, 0.8503, 0.6229], ["La", 0.9033, 0.7063, 0.8067], ["Be", 0.3217, 0.1199, 0.705], ["La", 0.9843, 0.1576, 0.7433], ["O", 0.3056, 0.4873, 0.7013], ["Be", 0.8077, 0.8166, 0.5141], ["La", 0.659, 0.9618, 0.8074], ["O", 0.2766, 0.7645, 0.4904], ["O", 0.1599, 0.8764, 0.6876], ["La", 0.9841, 0.5084, 0.9187], ["O", 0.2817, 0.9611, 0.8668], ["O", 0.0199, 0.4431, 0.6472], ["O", 0.3596, 0.6937, 0.7546], ["O", 0.7975, 0.5319, 0.7842], ["Be", 0.5431, 0.73, 0.913], ["La", 0.8468, 0.1786, 0.8939], ["O", 0.38, 0.3549, 0.6073], ["La", 0.9665, 0.9573, 0.5687], ["La", 0.6946, 0.4435, 0.8508], ["O", 0.2658, 0.4153, 0.8081], ["O", 0.0309, 0.7171, 0.9593], ["La", 0.2733, 0.0232, 0.5109]]}, "definitions": "The barrier for holes is the channel's valence edge less the insulator's, and that for electrons is the insulator's conduction edge less the channel's. By our own rule, the glass's valence edge passes over one filled level for every 20 anions, which in oxides usually puts it 0.2 to 0.7 eV under the highest, and with nitrogen can put it further. Its conduction edge passes over up to as many empty levels that are spread over fewer than ten atoms.", "run_times": ["r²SCAN and HSE06 on the channel's crystal in our DFT code (8 atoms): 40 s on 16 vCPUs (AMD EPYC).", "melt, quench and vibrations of the glass with PET-MAD, 6 runs (101 atoms): 2,463 to 2,629 s each on 4 vCPUs (AMD EPYC).", "r²SCAN relaxation of the glass in our DFT code, 6 runs (101 atoms): 337 to 591 s each on 16 vCPUs (AMD EPYC, Intel Xeon).", "levels of the glass in our DFT code, once with HSE06 and twice with dielectric-dependent PBE0, 6 runs (101 atoms): 236 to 787 s each on 16 vCPUs (AMD EPYC, Intel Xeon).", "melt and quench of the insulator on the channel with PET-MAD, 10 runs (219 atoms): 1,237 to 3,216 s each on 16 vCPUs (AMD EPYC).", "r²SCAN relaxation of the stack in our DFT code, 10 runs (219 atoms): 175 to 739 s each on 16 vCPUs (AMD EPYC, Intel Xeon)."]}